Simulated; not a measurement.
{"formula": "KFeAsF6", "space_group": "C2", "property": "relaxed structure and formation energy", "method": {"name": "r²SCAN+U (U = 2.5 eV on Fe)", "program": "dft", "known_error": "On oxides and halides with a U in our tests, it missed measured formation enthalpies by 0.03 eV per atom and volumes by 1% on average. Its competing phases and elements may have used any of our builds. Put on one zero, their energies agreed within 0.13 meV per atom in nine of ten, but about one magnetic run in fifty ended in another state."}, "notes": ["A learned potential took the relaxation's first steps, and DFT finished it. No distortion of lower symmetry was looked for, except any that an order of spins or orbitals brings, so the crystal may be unstable against one.", "The hull is built from a list of measured and predicted phases of these elements, in the same method. Most of those were relaxed by a learned potential and then loosely by DFT, which in a few left the potential's cell as it was.", "The energies of the metals with a U, and of O₂, F₂ and Cl₂, each have a shift that is fitted to measured formation enthalpies.", "In our tests on fluorides of Cr and Co, the method favoured the metal's higher valence by about 0.2 eV per metal atom, which bears on the energy above the hull.", "A label such as F1 counts that element's sites, in the structure's order.", "The formation energy is relative to bcc K, Fe's fitted energy, black As (not its usual form) and F₂'s fitted energy.", "Our list of phases has no other structure of this formula, so none was compared.", "In our tests on five chlorides and bromides, the gap in r²SCAN with a U was up to 1.5 eV too narrow. We have tested no fluoride, whose gap may be several eV too narrow.", "r²SCAN+U can choose the wrong magnetic order, or give one to a crystal that really has none."], "caution": "Some of these results are doubtful; see the notes after them.", "values": {"formation_energy_eV_per_atom": -2.46, "energy_above_hull_meV_per_atom": 119, "band_gap_eV": 3.53, "gap_is_direct": false, "least_direct_gap_eV": 3.56, "density_g_per_cm3": 3.18, "volume_Å3_per_atom": 16.48, "magnetic_order": "ferromagnetic", "kind_of_order_is_decided_in_this_method": false, "net_moment_μB_per_formula_unit": 4.0, "dimensions_of_bonding": 3, "is_polar": true, "nearest_neighbours_Å": {"As–F": 1.82, "Fe–F": 1.92, "K–F": 2.59}, "neighbours": {"K": "6 F (2 at 2.59, 2 at 2.69 and 2 at 2.90 Å) [KF₆ octahedron, uneven bonds, angles 75 to 111°; 2 more F at 3.50 Å]", "Fe": "6 F (2 at 1.92, 2 at 2.17 and 2 at 2.27 Å, the nearest two 176° apart) [FeF₆ octahedron, uneven bonds, angles 66 to 102°]", "As": "4 F (2 at 1.82 and 2 at 1.98 Å)", "F1": "1 As at 1.82 Å, 1 Fe at 2.27 Å (As–F–Fe 105°) and 1 K at 2.90 Å", "F2": "1 As at 1.98 Å, 1 Fe at 2.17 Å (As–F–Fe 103°) and 1 K at 2.59 Å", "F3": "1 Fe at 1.92 Å and 1 K at 2.69 Å"}, "lowest_mixture_of_other_formulas": [{"formula": "KAs4F13", "space_group": "I-4", "share_of_atoms": 0.435, "formation_energy_eV_per_atom": -2.403, "structure_is_by_analogy": true}, {"formula": "K4Fe3F12", "space_group": "R-3m", "share_of_atoms": 0.413, "formation_energy_eV_per_atom": -2.869}, {"formula": "FeF2", "space_group": "P4_2/mnm", "share_of_atoms": 0.138, "formation_energy_eV_per_atom": -2.537, "structure_is_from": "the Materials Project"}, {"formula": "As", "share_of_atoms": 0.015}], "energy_above_that_mixture_meV_per_atom": 119}, "structure": {"cell": {"a": 5.924, "b": 9.185, "c": 5.454, "beta": 90.58}, "sites": [["K", "2a", 0, 0, 0], ["Fe", "2b", 0, 0.3233, 0.5], ["As", "2b", 0, 0.6764, 0.5], ["F", "4c", 0.1066, 0.5307, 0.3073], ["F", "4c", 0.2076, 0.16, 0.323], ["F", "4c", 0.2682, 0.8163, 0.2517]], "relaxed_in": "r²SCAN+U (U = 2.5 eV on Fe)", "before_relaxation": {"source": "a calculated one from the Alexandria database", "space_group": "C2", "cell": {"a": 5.808, "b": 9.565, "c": 5.599, "beta": 90.04}, "sites": [["K", "2a", 0, 0, 0], ["Fe", "2b", 0, 0.3295, 0.5], ["As", "2b", 0, 0.6707, 0.5], ["F", "4c", 0.1203, 0.5186, 0.3098], ["F", "4c", 0.2005, 0.1757, 0.3059], ["F", "4c", 0.2278, 0.8189, 0.2827]]}}, "notes_on_the_results": {"notes": ["Another state ties with parallel spins, which are shown by convention.", "The lowest orders that were compared lie within 1 meV per magnetic atom of each other, so in this method the crystal would order only below about 10 K, if at all, unless other pairs of spins couple more strongly.", "Through its 6 F, Fe shares an edge with 1 As, and corners with 2 As. Through its 4 F, As shares an edge with 1 Fe, and corners with 2 Fe. That count leaves out K.", "The magnetic order is undecided, since the lowest states are too close to rank with confidence.", "Occupations of the d shells' natural orbitals, out of 1 for each spin, with U = 2.5 eV on Fe: Fe, majority 1.00 × 4, 0.98 and minority 0.99, 0.11, 0.04 × 3.", "The electrons with a U may settle in several states, and this is the lowest that a search found in this cell.", "The band gap runs from the top of the valence bands at the zone-boundary point k = (0, 0, 0.5) in the minority spin to the bottom of the conduction bands at the zone-boundary point k = (0, 0, 0.5) in the other. The least direct gap within one spin lies at a point near k = (0.18, 0, 0.49). Here k is in the reciprocal axes of the conventional cell."]}, "run_times": {"relaxation_and_ground_state": ["The learned potential PET-OMat, first guess at the structure, which DFT may not use (9 atoms): 10 s on 4 vCPUs (AMD EPYC).", "r²SCAN+U single point, 14 runs: from 6 s (9 atoms, 72 k-points, light settings) to 30 s (18 atoms, 40 k-points, spin-polarised, light settings) on 4 vCPUs, summing to 4.2 min.", "r²SCAN+U single point, 5 runs (spin-polarised): from 6 s (18 atoms, 40 k-points, light settings) to 27 s (18 atoms, 144 k-points) on 16 vCPUs, summing to 77 s.", "r²SCAN+U search for the lowest filling of the orbitals, 2 runs (9 atoms, 3×3×3 k-mesh, spin-polarised, light settings): 18 to 20 s each on 4 vCPUs.", "r²SCAN+U relaxation (9 atoms, 60 k-points, spin-polarised, 10 steps): 19 s on 16 vCPUs (Intel Xeon).", "r²SCAN+U single point with band energies, 2 runs (9 atoms, 288 k-points, spin-polarised): 10 s (bands at 126 k-points) and 20 s (bands at 15 k-points) on 16 vCPUs.", "Together these used 54 vCPU-minutes."]}}